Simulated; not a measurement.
{"formula": "CeRu4Sb12", "space_group": "Im-3", "property": "relaxed structure and ground state", "method": {"name": "LDA", "program": "dft", "in_general": "The crystal is relaxed with density functional theory in a plane-wave PAW code, using LDA, the local density approximation, with spin. DFT starts from a learned potential's guess (PET-MAD or PET-OMat) where that lies near the starting structure, and from the starting structure too where the guess goes far. A few collinear magnetic orders are tried wherever a moment survives, and the relaxation keeps the starting symmetry unless such an order lowers it. All this is at 0 K, for perfectly ordered crystals, without zero-point energy, spin–orbit coupling, a Hubbard U or long-range dispersion forces.", "caveats": ["Its PAW files were made for PBE, and in tests two programs' LDA formation energies typically differed by 0.01 eV per atom, and by 0.02 in oxides."]}, "notes": ["Ce's 4f electrons are in the valence. Functionals often place such levels poorly, and we haven't tested LDA on them."], "values": {"volume_Å3_per_atom": 22.82, "density_g_per_cm3": 8.58, "formation_energy_eV_per_atom": -0.345, "band_gap_eV": 0.2, "least_direct_gap_eV": 0.22, "magnetic_order": "none"}, "structure": {"cell": {"a": 9.189}, "sites": [["Ce", "2a", 0, 0, 0], ["Ru", "8c", 0.25, 0.25, 0.25], ["Sb", "24g", 0, 0.1577, 0.3387]], "relaxed_in": "LDA", "starting_structure": "a calculated one from the Materials Project", "before_relaxation": {"space_group": "Im-3", "cell": {"a": 9.377}, "sites": [["Ce", "2a", 0, 0, 0], ["Ru", "8c", 0.25, 0.25, 0.25], ["Sb", "24g", 0, 0.158, 0.3383]]}}, "notes_on_the_results": {"notes": ["Relaxed CeRu₄Sb₁₂: space group Im-3, 17 atoms in the primitive cell, 22.82 Å³ per atom, 8.58 g/cm³", "Neighbours: Ce has 12 Sb at 3.43 Å [distorted icosahedron]. Ru has 6 Sb at 2.58 Å [octahedron, angles 85 to 95°]. Sb has 2 Ru at 2.58 Å (126° apart), 2 Sb at 2.90 and 2.96 Å and 1 Ce at 3.43 Å. The shortest Ce–Ru distance is 3.98 Å.", "Formation energy: −0.345 eV per atom, from fcc Ce (space group Fm-3m), hcp Ru (space group P6_3/mmc) and rhombohedral Sb (space group R-3m).", "Magnetism: no moments. No lower state came from starting with parallel or opposed spins.", "Band gap (LDA): 0.20 eV, indirect, from Γ to a point near k = (0.43, 0, 0.24). The least direct gap is 0.22 eV, at Γ. Here k is in the reciprocal axes of the conventional cell."]}, "run_times": {"this_calculation": ["LDA single point, 7 runs: from 4 s (17 atoms, 32 k-points, light settings) to 57 s (34 atoms, 16 k-points, spin-polarised, light settings) on 4 vCPUs, summing to 2.9 min.", "LDA single point, 3 runs (spin-polarised): from 23 s (34 atoms, 16 k-points, light settings) to 93 s (17 atoms, 32 k-points, light settings) on 16 vCPUs (AMD EPYC), summing to 2.8 min.", "LDA relaxation (17 atoms, 4×4×4 k-mesh, 5 steps): 29 s on 4 vCPUs (AMD EPYC).", "LDA single point with band energies, 2 runs (17 atoms, 4×4×4 k-mesh): 26 s (bands at 38 k-points) and 31 s (bands at 39 k-points) on 4 vCPUs (AMD EPYC).", "Together these used 62 vCPU-minutes."]}}